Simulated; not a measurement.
{"film": "amorphous In–Ga–Zn oxide (In:Ga:Zn = 2:3:1)", "defect": "one added H", "method": "Plane-wave PAW DFT in VASP 6.6.1, with the potentials In_d, Ga_d_GW, Zn, O and H, at 450 eV, in a periodic amorphous cell of about 72 metal atoms, made self-consistent at the one k-point (¼, ¼, ¼). Each run begins with a rough one in PBEsol, which in a charged cell gives a BRMIX warning, as it starts from neutral atoms. Every run is a single point at a structure that r²SCAN relaxed in our DFT code, in a cell that a learned potential had quenched. A defect's structure is a minimum from a search about one site. It needn't be the lowest there, nor its charge the stable one. The cell has one defect for about 100 O, and a uniform background cancels any charge. Its O are matched to the perfect film's by the least movement, which also names any vacant site, and a distance from the defect is from the nearest of that site and its H. r²SCAN and LAK are meta-GGAs, and HSE06 is a screened hybrid. A quadrupole coupling, as NMR sees it, is C_Q = eQV_zz/h, where V_zz is the largest principal value in size of the electric field gradient at the nucleus, with the atoms at rest and no spin. η is that tensor's asymmetry, from 0 to 1, and near 1 the sign of C_Q means little. Q is 2.85783 for ²H, −25.58 for ¹⁷O, 772 for ¹¹⁵In, 107 for ⁷¹Ga and 122 for ⁶⁷Zn, in mb (Pyykkö, Mol. Phys. 116, 1328, 2018), the last good to 8%. The cores are frozen, so their polarisation is left out. The atoms described are any H, any hydroxyl's O, the nearest metal to any H on metal and, where electrons are trapped, the nearby metal or pair of metals whose spheres gain most s electrons in r²SCAN. Beside an H, those must also match the metals that hold the electrons in our DFT code. If that leaves no O or no metal, the most changed one is added, which is that within 4 Å whose 1s level the defect moves most, up or down. In, Ga and Zn count as bonded to O within 2.65, 2.35 and 2.5 Å, and to H within 2.45, 2.2 and 2.25, and H to O within 1.3.", "film's_making": "The film is modelled by 8 cubic, periodic and stoichiometric cells of 174 atoms, with no surface and no hydrogen of their own. A learned potential cooled each from a melt, at 10 K/ps from 1,900 to 700 K, at no pressure. r²SCAN relaxed the cells to zero pressure, though a cube keeps a shear stress of about 1 GPa, and aged them: it put a vacancy (neutral, and +2) or a proton at each O, or a hydride beside each metal atom, relaxed, undid that and relaxed again, and kept any form that was over 0.04 eV lower with no O–O or metal–metal bond. A wider search can still find lower ones. A sputtered or ALD film isn't made so, and its structure may differ.", "known_errors": "Against PySCF's r²SCAN with all electrons in 11 small molecules, the gradients at In, Ga and Zn were on average 10 to 12% too small with the usual potentials, and 2 to 4% with semicore ones, which free the next s and p shells. With either they were about 4% too small at O, and 3% too large at H. In four cells of amorphous InGaZnO₄, semicore potentials raised In's by 10%, Ga's by 9% and Zn's by 4%. No value here is corrected for that. In five defects' cells with the usual potentials, a cutoff of 600 eV or four k-points moved an element's in r²SCAN by under 1% on average. No larger cell was tried, and no second code has repeated a film.", "lab_check": "Against seven measured couplings of Zn, Ga and O in crystalline oxides and hydroxides, r²SCAN's median miss was 20%, which misses our bar of 15%, LAK's 20% and HSE06's 18%. r²SCAN's were 20 to 26% too small at three Ga, 43% at the one Zn, and up to 17% too large at three O. With semicore potentials, which we tried afterwards, its median miss was 18%. We found none at In or H, or in a film.", "series": "Quadrupole couplings: added H atoms in amorphous In–Ga–Zn oxide (In:Ga:Zn = 2:3:1)", "cell": {"name": "cell 8, site 164", "atoms_with_no_defect": "In24 Ga36 Zn12 O102", "side_Å": 12.92, "film's_density_g/cm³": 5.81}, "charge": "−1", "hydrogen_is": "H on metal", "atoms_within_4_Å_of_the_defect_or_described_below,_by_their_numbers_in_this_cell,_xyz_in_Å": "H 174: 0.00 0.00 0.00; Ga 40: -0.73 1.18 0.97; In 0: 0.70 -1.40 -1.48; O 138: -2.33 0.22 0.81; O 147: 1.76 -1.71 0.40; O 87: -0.01 2.44 -0.49; O 164: 0.12 0.70 2.69; Ga 39: 1.59 1.92 -1.26; O 130: 2.54 1.24 0.22; Zn 60: -2.48 -1.44 -0.14; O 101: 1.65 0.49 -2.38; O 140: -1.09 -2.54 -1.11; In 13: 0.80 -1.35 2.59; O 74: -0.78 -2.55 1.83; O 152: -0.47 -0.75 -3.16; Ga 31: 3.26 -0.52 0.50; O 115: -1.28 2.89 1.62; O 121: 2.84 -0.47 2.44; Ga 34: -0.82 -3.66 0.34; O 100: -3.27 -0.90 -1.79", "about_this_form": ["This form came from a search for H on metal, which usually isn't the lowest at this charge: in r²SCAN a hydroxyl beside a metal–metal bond is often lower.", "The film doesn't go back once this defect is undone, so its changes include a lasting rearrangement."], "nuclei": [{"nucleus": "²H of atom 174", "is": "an H on metal", "neighbours_(and_how_many_O_each_metal_has)": "Ga at 1.70 Å (4 O), In at 2.16 Å (5 O); nearest O at 2.48 and 2.48 Å", "C_Q_MHz": {"r²SCAN": 0.063, "LAK": 0.066, "HSE06": 0.065}, "η": {"r²SCAN": 0.07, "LAK": 0.08, "HSE06": 0.07}}, {"nucleus": "¹⁷O of atom 164", "is": "the most changed O within 4 Å", "neighbours_(and_how_many_O_each_metal_has)": "Ga at 1.98 Å (4 O), In at 2.16 Å (6 O), In at 2.33 Å (5 O), In at 2.56 Å (6 O)", "from_the_defect_Å": 2.78, "in_the_perfect_film": "Ga at 1.81 Å (4 O), In at 2.18 Å (6 O), In at 2.24 Å (6 O)", "moved_from_there_Å": 2.53, "in_the_perfect_film_in_r²SCAN": {"C_Q_MHz": 5.29, "η": 0.52}, "C_Q_MHz": {"r²SCAN": 2.93, "LAK": 2.67, "HSE06": 3.13}, "η": {"r²SCAN": 0.63, "LAK": 0.68, "HSE06": 0.59}}, {"nucleus": "⁷¹Ga of atom 40", "is": "the nearest metal to an H on metal", "neighbours": "O at 1.88, 1.91, 1.98 and 2.06 Å; H at 1.70 Å; nearest metal Ga at 3.25 Å", "from_the_defect_Å": 1.7, "in_the_perfect_film": "O at 1.81, 1.83, 1.85 and 1.92 Å; nearest metal Ga at 3.14 Å", "moved_from_there_Å": 0.51, "in_the_perfect_film_in_r²SCAN": {"C_Q_MHz": 33.6, "η": 0.44}, "C_Q_MHz": {"r²SCAN": -17.3, "LAK": -17.6, "HSE06": -17.6}, "η": {"r²SCAN": 0.4, "LAK": 0.4, "HSE06": 0.41}}], "other_atoms_within_4_Å": {"columns": "the atom (and its neighbours), its distance from the defect in Å, C_Q in MHz in the perfect film in r²SCAN, the same here in r²SCAN, LAK and HSE06, and η here in r²SCAN", "rows": ["In 0 (5 O and 1 H, was 6 O) 2.16 83 106 105 113 0.81", "O 138 (Ga2Zn) 2.48 4.92 5.05 4.61 5.30 0.64", "O 147 (In3Ga) 2.48 2.55 -2.19 -2.04 -2.29 0.90", "O 87 (Ga3) 2.49 5.54 5.19 4.82 5.39 0.57", "Ga 39 (4 O) 2.80 -11.0 12.9 13.0 13.5 0.89", "O 130 (Ga3) 2.84 5.40 5.10 4.79 5.29 0.19", "Zn 60 (4 O) 2.87 19.2 17.6 17.9 17.9 0.34", "O 101 (InGa3) 2.93 -2.16 -2.65 -2.54 -2.74 0.23", "O 140 (In2GaZn) 2.98 -1.19 -1.32 -1.23 -1.42 0.74", "In 13 (6 O) 3.03 -146 307 304 323 0.30", "O 74 (InGaZn) 3.23 4.64 -5.07 -4.85 -5.26 0.97", "O 152 (InGa2) 3.29 4.73 4.79 4.33 5.10 0.50", "Ga 31 (5 O) 3.34 21.6 19.9 20.2 20.4 0.48", "O 115 (InGa2) 3.55 4.91 3.53 3.35 3.70 0.53", "O 121 (In2GaZn) 3.77 -2.70 -2.47 -2.33 -2.57 0.41", "Ga 34 (4 O) 3.77 19.4 17.7 17.7 18.2 0.29", "O 100 (InGaZn) 3.84 4.32 4.46 4.03 4.71 0.17"]}, "run_times": ["r²SCAN ground state, with core levels and field gradients, in VASP, 2 runs (174 to 175 atoms): 685 to 974 s each on 16 vCPUs (AMD EPYC, Intel Xeon).", "LAK ground state, with core levels and field gradients, in VASP (175 atoms): 593 s on 16 vCPUs (AMD EPYC).", "HSE06 ground state, with core levels and field gradients, in VASP (175 atoms): 3,575 s on 16 vCPUs (AMD EPYC)."]}